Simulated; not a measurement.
{"formula": "La4Pt", "space_group": "I4/m", "property": "magnetic ground state among collinear orders", "method": {"name": "r²SCAN", "program": "dft", "known_error": "On metals with no moment on V to Ni or in an f shell in our tests, it told rightly whether a magnet has a net moment or is an antiferromagnet in 4 of 7, gave moments to 7 of 18 that have no magnetic order, and made weak magnets' moments several times too large. Its competing phases and elements may have used any of our builds. Put on one zero, their energies agreed within 0.13 meV per atom in nine of ten, but about one magnetic run in fifty ended in another state."}, "notes": ["The moments are spins alone, and a site's is that within a sphere whose radius is about 0.4 of its atom's shortest bond.", "The values leave out spin–orbit coupling."], "caution": "Some of these results are doubtful; see the notes after them.", "structure": {"cell": {"a": 9.36, "c": 3.804}, "sites": [["La", "8h", 0.245, 0.4272, 0], ["Pt", "2a", 0, 0, 0]], "relaxed_in": "r²SCAN", "starting_structure": "a calculated one from the Alexandria database"}, "values": {"magnetic_order": "antiferromagnetic", "kind_of_order_is_decided_in_this_method": true, "net_moment_μB_per_formula_unit": 0.0, "site_moments_μB": {"La": [0.1, -0.1]}, "list_of_orders": [{"order": "the ground state's order", "energy_meV_per_magnetic_atom": -20}, {"order": "parallel spins", "energy_meV_per_magnetic_atom": 0}]}, "ground_state": {"method": "r²SCAN", "program": "dft", "energy_above_hull_meV_per_atom": 77}, "notes_on_the_results": {"notes": ["By their coarse meshes of k-points, the list's energies can be several meV off.", "Spins are opposed in all of the La–La pairs at 3.51 Å and in none at 3.80 Å. The spins form (110) layers 1.0 to 2.4 Å apart, two up and two down. DFT often gives a metal weak moments that the real one lacks, so this one's may not be real.", "This is the lowest state found from eight collinear starts. The list's distances and energies, per La, are from rougher runs with fewer k-points, on the structure relaxed from parallel spins. With the two compared states relaxed and with the full k-points, this state lies 21 meV per La below parallel spins. The list leaves out further states, from −14.8 up."]}}